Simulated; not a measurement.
{"material": "amorphous B₆₉N₃₁ at 2.935 g/cm³", "nominal_atomic_percent": {"B": 69.0, "N": 31.0}, "how_its_cells_were_made": "Learned potentials (NEPs) cooled 6 melts of about 100 atoms (starting temperature 4000 to 4600 K) at 8.8 to 40 K/ps, at the stated density. Of several coolings of each, the amorphous one of lowest energy was annealed by the learned potential PET-MAD. The amorphous ones were 6 from NEP89. VASP, in r²SCAN+rVV10 without spin, then relaxed each glass's atoms at 0 K. Springs hindered gas molecules from forming while it was hot. The density is an input. So fast a quench leaves far more dangling bonds than a real film has, and the composition may really crystallise or unmix.", "cells": 6, "density": {"method": "It's an input.", "g_per_cm3": 2.94}, "pressure": {"method": "The static pressure at that density, in r²SCAN+rVV10 by our DFT code.", "known_error": "It was within 1.5 GPa of VASP's in 19 films. It depends on the quench, and isn't a prediction of a deposited film's stress.", "gpa": 5.0}, "thermal_conductivity": {"method": "Calculated by the harmonic theory of Allen and Feldman, in r²SCAN+rVV10 without spin, by our plane-wave PAW DFT code. That relaxed each cell's atoms again at its volume, to 0.003 eV/Å, and found its force constants by perturbation theory, at 500 eV and the k-point (¼, ¼, ¼). They were interpolated to 4×4×4 wavevectors, with the long-ranged forces of the Born charges. Those forces are left out in cell 6, where the filled and empty levels at that k-point, which may be a defect's, lie within 0.5 eV, and the levels there are smeared by 0.05 eV. A mode's diffusivity sums its couplings to the others by the heat flux, and we gave that sum's delta function a Gaussian's standard deviation of 2.4 to 2.5 meV, which is four spacings of the lower half of the modes. The modes have Bose–Einstein statistics, and the structure is frozen at every temperature. Anharmonicity, the long free paths of sound waves, any electrons' heat and a film's interfaces are left out.", "known_error": "It failed its check, and can read far too low. For 17 films of silicon nitride, silicon and carbon at room temperature, it gave a median 0.7 of the measured value, and 0.4 to 1.0 for eight in ten. It told them apart no better than one constant does. Hydrogenated silicon came out at a third of the measured value, and a bulk diamond-like carbon at under a tenth. Three carbon films read 0.8 to 1.5 at room temperature, and 0.4 to 0.9 at 100 K.", "numerical_tests": "In tests on ten networks' cells, more k-points moved the value at 300 K by 1% or less, and the Born charges' forces by up to 3%. Twice the atoms raised silicon's by 11%. VASP's force constants, with our own sum, agreed within about 1% in one cell.", "cautions": ["Some of these results are doubtful; see the notes after them."], "at_300_k_w_per_m_k": 2.13, "its_standard_error_over_the_cells": 0.06, "by_cell_at_300_k_w_per_m_k": {"1": 2.02, "2": 2.07, "3": 2.06, "4": 2.04, "5": 2.38, "6": 2.2}, "thermal_diffusivity_at_300_k_mm2_per_s": 0.815, "by_temperature_w_per_m_k": {"100 K": 0.483, "150 K": 0.938, "200 K": 1.4, "250 K": 1.8, "300 K": 2.13, "400 K": 2.61, "500 K": 2.91, "600 K": 3.11}, "notes_on_the_results": {"cautions": ["In cells 1, 2, 4, 5 and 6, halving or doubling the Gaussian changes the value at 300 K by 10 to 14%.", "In every cell, halving or doubling the Gaussian changes the value at 100 K by 29 to 43%."]}}, "minimum_thermal_conductivity": {"method": "Cahill and Pohl's formula, for comparison, with the speeds of sound from Voigt's averages of VASP's r²SCAN+rVV10 elastic constants. For those a learned potential proposed how the ions follow a strain.", "known_error": "For 17 films, the value at 300 K was a median 0.75 of the measured one, and 0.55 to 1.5 for eight in ten. It told them apart no better than one constant does.", "longitudinal_and_transverse_speeds_km_per_s": [14.0, 8.68], "at_300_k_w_per_m_k": 1.9, "at_high_temperature_w_per_m_k": 4.9}, "thermodynamics": {"method": "Our harmonic sums over the same r²SCAN+rVV10 modes of our DFT code, at constant volume.", "known_error": "They weren't checked against measurements. They leave out anharmonicity, expansion, the glass transition and the configurational entropy.", "heat_capacity_j_per_g_k": {"100 K": 0.1, "150 K": 0.267, "200 K": 0.475, "250 K": 0.69, "300 K": 0.89, "400 K": 1.22, "500 K": 1.45, "600 K": 1.61}, "vibrational_entropy_at_300_k_j_per_k_and_mole_of_atoms": 5.69, "zero_point_energy_mev_per_atom": 139.0}, "vibrations": {"method": "Our sums over the same harmonic r²SCAN+rVV10 modes and Allen–Feldman diffusivities of our DFT code, with the cells pooled. A participation ratio is 1 where all atoms share a mode's energy equally.", "known_error": "They weren't checked against measurements. In four cells of various glasses, VASP's wavenumbers agreed within about 5 cm⁻¹ (root mean square). So small a cell describes the lowest band poorly, and overstates a localised mode's participation ratio.", "columns": ["per cent of the modes", "their mean diffusivity in mm²/s", "per cent of the conductivity at 300 K", "their mean participation ratio at Γ", "per cent of the infrared intensity at Γ, by the Born charges of cells 1, 2, 3, 4 and 5"], "by_wavenumber_per_cm": {"0 to 100": [0.1, 7.46, 2.2, null, 0.0], "100 to 200": [1.4, 2.996, 11.8, 0.15, 0.8], "200 to 300": [4.1, 1.411, 14.8, 0.37, 2.4], "300 to 400": [7.1, 0.963, 15.8, 0.45, 2.8], "400 to 500": [9.7, 0.821, 15.9, 0.49, 3.4], "500 to 600": [11.6, 0.745, 14.5, 0.53, 4.2], "600 to 700": [11.7, 0.68, 11.0, 0.53, 5.1], "700 to 800": [11.0, 0.556, 6.7, 0.49, 7.5], "800 to 900": [10.9, 0.386, 3.6, 0.43, 10.6], "900 to 1000": [10.6, 0.279, 1.9, 0.39, 14.4], "1000 to 1100": [9.5, 0.225, 1.1, 0.33, 19.1], "1100 to 1200": [7.2, 0.17, 0.4, 0.28, 15.2], "1200 to 1300": [3.3, 0.094, 0.1, 0.14, 6.4], "1300 to 1400": [1.4, 0.039, 0.0, 0.06, 5.0], "1400 to 1500": [0.4, 0.034, 0.0, 0.03, 3.0]}}, "dielectric_response": {"method": "Perturbation theory in r²SCAN+rVV10 by our DFT code, on a shifted 2×2×2 mesh, with the ions' part from the harmonic modes at Γ. One soft mode can dominate that part in a cell, so these are medians over cells 1, 2, 3, 4 and 5.", "known_error": "These weren't checked against measurements, and defect levels in a quenched cell's gap can inflate them. In 16 cells the electronic constant was a median 7% above that of a method in VASP, and the static one 11%.", "electronic_dielectric_constant": 10.3, "static_dielectric_constant": 16.3, "mean_born_charges_e": {"B": 1.05, "N": -2.35}}, "run_times": ["r²SCAN+rVV10 relaxation, perturbation theory with a field and Allen–Feldman sums in our DFT code, 5 runs (100 atoms): 310 to 326 s each on 16 vCPUs (AMD EPYC).", "r²SCAN+rVV10 relaxation, perturbation theory and Allen–Feldman sums in our DFT code (100 atoms): 239 s on 16 vCPUs (AMD EPYC)."]}